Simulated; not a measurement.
{"formula": "Ag2MoI4O14", "space_group": "C2/c", "property": "relaxed structure and ground state", "method": {"name": "r²SCAN+D3", "program": "dft", "in_general": "The crystal is relaxed with density functional theory in a plane-wave PAW code, using r²SCAN+D3, with spin. That is r²SCAN, a meta-GGA functional, with the D3(BJ) correction for dispersion forces. DFT starts from a learned potential's guess (PET-MAD or PET-OMat) where that lies near the starting structure, and from the starting structure too where the guess goes far. A few collinear magnetic orders are tried wherever a moment survives, and the relaxation keeps the starting symmetry unless such an order lowers it. All this is at 0 K, for perfectly ordered crystals, without zero-point energy, spin–orbit coupling or a Hubbard U. D3 adds an attraction between pairs of atoms, whose strength goes by their elements and their numbers of neighbours. It is used with Becke–Johnson damping and without its three-body term. D4 has one, but its pair terms differ too, since they depend on charges and have other fitted numbers. In the binding between layers, chains or molecules, that difference outweighed the triples in about half of 38 crystals that we compared. For some elements the pairs' strength can change abruptly with the number of neighbours, which put steps of up to 75 meV per atom in the energies of their measured crystals as we scaled the cells. Such steps turned up with Cr, Mn, Fe, Co, Ni, Ge, Mo, Tc, Ru, Pd, In, Sn, W, Re, Tl and Pb, though seldom with some of them."}, "notes": ["The dispersion term of r²SCAN+D3 can change abruptly with an atom's number of neighbours. As we scaled measured crystals' cells, this put steps of up to 13 meV per atom in the energies of some with Mo. We didn't check this crystal or its elements' references for such a step. One could make its cell and energy wrong."], "values": {"volume_Å3_per_atom": 14.4, "density_g_per_cm3": 5.73, "formation_energy_eV_per_atom": -0.648, "band_gap_eV": 2.1, "least_direct_gap_eV": 2.22, "magnetic_order": "none"}, "structure": {"cell": {"a": 12.491, "b": 5.643, "c": 17.391, "beta": 99.33}, "sites": [["Ag", "8f", 0.1769, -0.004, 0.463], ["Mo", "4e", 0, 0.9293, 0.25], ["I", "8f", 0.043, 0.4171, 0.5894], ["I", "8f", 0.2143, 0.5063, 0.826], ["O", "8f", 0.0144, 0.1487, 0.8597], ["O", "8f", 0.0499, 0.3065, 0.9982], ["O", "8f", 0.1102, 0.1156, 0.2547], ["O", "8f", 0.1147, 0.3693, 0.7484], ["O", "8f", 0.1242, 0.391, 0.3914], ["O", "8f", 0.1619, 0.2557, 0.5691], ["O", "8f", 0.2335, 0.2568, 0.1222]], "relaxed_in": "r²SCAN+D3", "starting_structure": "a measured one from the Crystallography Open Database", "before_relaxation": {"space_group": "C2/c", "cell": {"a": 12.629, "b": 5.703, "c": 17.521, "beta": 99.78}, "sites": [["Ag", "8f", 0.1768, 0.0036, 0.461], ["Mo", "4e", 0, 0.9341, 0.25], ["I", "8f", 0.0413, 0.3962, 0.5886], ["I", "8f", 0.213, 0.4908, 0.8254], ["O", "8f", 0.0134, 0.1367, 0.8604], ["O", "8f", 0.0485, 0.3008, 0.9992], ["O", "8f", 0.1087, 0.1181, 0.2569], ["O", "8f", 0.1119, 0.3606, 0.7482], ["O", "8f", 0.127, 0.4086, 0.3911], ["O", "8f", 0.1612, 0.2468, 0.571], ["O", "8f", 0.2321, 0.2707, 0.1258]]}}, "measured": ["Measured at an unlisted temperature: a = 12.629 Å, b = 5.703 Å, c = 17.521 Å and β = 99.78° (Sun et al., Dalton Transactions, 2009; COD 7024506). The relaxed volume is 2.7% smaller. In the measured cell, the relaxed fractional coordinates put every atom within 0.13 Å of its measured place."], "notes_on_the_results": {"notes": ["Relaxed Ag₂MoI₄O₁₄: space group C2/c, 42 atoms in the primitive cell, 14.40 Å³ per atom, 5.73 g/cm³", "Neighbours: Ag has 6 O at 2.39 to 2.61 Å [1 more O at 3.09 Å]. Mo has 6 O (2 at 1.72, 2 at 1.94 and 2 at 2.21 Å, the nearest two 105° apart) [MoO₆ octahedron, uneven bonds, angles 77 to 105°]. I1 has 5 O (3 at 1.82 to 1.95 and 2 at 2.24 to 2.42 Å). I2 has 3 O (1 at 1.80, 1 at 1.82 and 1 at 1.85 Å) [IO₃ trigonal pyramid]. O1 has 1 Mo at 1.94 Å, 1 I at 1.95 Å (Mo–O–I 130°) and 1 Ag at 2.61 Å. O2 and O5 have 2 I (1 at 1.82 to 1.87 and 1 at 2.24 to 2.42 Å) and 1 Ag at 2.47 to 2.58 Å. O3 has 1 Mo at 1.72 Å. O4 has 1 I at 1.85 Å and 1 Mo at 2.21 Å (I–O–Mo 132°). O6 has 1 I at 1.82 Å and 2 Ag at 2.39 and 2.59 Å. O7 has 1 I at 1.80 Å and 1 Ag at 2.41 Å (I–O–Ag 127°). The shortest Ag–Ag distance is 3.46 Å.", "Formation energy: −0.648 eV per atom, from fcc Ag (space group Fm-3m), bcc Mo (space group Im-3m), solid I₂ (space group Cmce) and O₂ molecules.", "Magnetism: no moments survive from a start with parallel spins.", "Band gap (r²SCAN+D3): 2.10 eV, indirect, from the zone-boundary point k = (1, 0, 0) to a point near k = (0, 0.47, 0). The least direct gap is 2.22 eV, at a point near k = (0.75, 0, −0.08). Here k is in the reciprocal axes of the conventional cell."]}, "run_times": {"this_calculation": ["The learned potential PET-MAD, first guess at the structure, which DFT may not use (42 atoms): 20 s on 4 vCPUs (AMD EPYC).", "r²SCAN+D3 single point (42 atoms, 15 k-points, spin-polarised): 11 s on 16 vCPUs (AMD EPYC).", "r²SCAN+D3 relaxation, 2 runs (42 atoms): 21 s (80 k-points, 2 steps) and 30 s (15 k-points, 13 steps) on 16 vCPUs (AMD EPYC).", "r²SCAN+D3 single point with band energies, 3 runs (42 atoms, 15 k-points): from 12 s (bands at 30 k-points) to 29 s (bands at 64 k-points) on 16 vCPUs (AMD EPYC), summing to 63 s.", "s-dftd3, D3 dispersion energies at several volumes (42 atoms): 1 s on 4 vCPUs (Intel Xeon).", "Together these used 35 vCPU-minutes."]}}